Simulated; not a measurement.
{"material": "amorphous SiO₂/largely crystalline HfO₂ with an oxide layer of 75% Ba and 25% Y", "family": "dipole layers between amorphous silica and largely crystalline hafnia", "design": {"dopant": "Ba", "codopant": "Y", "share": 25}, "added_cations_1e14_per_cm2": {"Ba": 5.44, "Y": 1.81}, "method": "Learned potentials made this structure. NEP89 quenched the two films, and PET-MAD relaxed them, and then, with every mass set to 25 u, melted the middle of the stack at 5000 K, held it at 3200 K for 4.5 ps, cooled it to 1400 K in 9 ps and then to 100 K, and relaxed it. r²SCAN at 500 eV (PAW, Γ point, dipole correction) then relaxed it for up to 12 steps, towards 0.12 eV/Å. Atoms tagged 0 stayed where the potentials put them, and those tagged 2 moved as one body. The undoped stacks' and crystalline oxides' values were calculated beforehand in the DFT code, with the same PAW files. A threshold shift is the vacuum step of a blank, which is the same stack with a layer of HfO₂, less this stack's.", "check_against_measurements": "This method missed its check: for six elements, differences between mean shifts were 0.32 V off, where 0.25 was allowed and predicting no change gives 0.44. That supports a large change's direction, and not its size. The other quantities are unchecked. No measured shift was compared for Ba. Measured with Y alone, in other stacks: −0.14 V for 0.1 nm of its oxide, and −0.22 V for 0.7 nm (Zheng et al., IEEE Transactions on Electron Devices, 2022).", "limits": "There is no silicon channel, gate metal or fixed charge, and the layer was put at the interface by hand. The potentials have no explicit long-range electrostatics. PET-MAD's energies favour large dipoles more than r²SCAN's do, so it probably exaggerates differences between layers. The slab's free faces can set its gap. The melt's height is fixed by an assumed volume for each oxide, which the added thickness mostly repeats.", "note": "This is one small glass. Its step scatters from glass to glass by 0.6 to 1.2 V, depending on the layer, so only the mean of many is a prediction. A state's shares are as the DFT code divides it among the atoms, and another division would give other shares.", "zero_of_the_shifts": "The blank only adds HfO₂ to HfO₂, which should shift nothing, yet its vacuum step lies 0.26 ± 0.05 V from that of the stack with no layer, for an unknown cause. So the zero of these shifts is unsure by about that much, and those from the blank were mostly more negative than the measured ones.", "threshold_shift_of_all_cells_V": {"mean": -1.22, "standard_error": 0.086, "cells": 128, "mean_from_the_stack_with_no_layer": -0.955}, "r2SCAN": {"vacuum_step_hafnia_less_silica_eV": -1.079, "slab_gap_eV": 3.936, "highest_filled_state_shares": {"O": 0.95, "Si": 0.0, "Hf": 0.04, "Ba": 0.01, "Y": 0.0}, "lowest_empty_state_shares": {"O": 0.42, "Si": 0.0, "Hf": 0.58, "Ba": 0.0, "Y": 0.0}, "threshold_shift_V": -0.92, "largest_force_left_eV_per_angstrom": 0.838, "dopants": {"Ba": {"effective_coordination_number": 5.92, "oxygen_bond_angstrom": 2.796, "share_of_its_oxygens_on_Si": 0.42, "share_of_its_oxygens_on_Hf": 0.54}, "Y": {"effective_coordination_number": 4.31, "oxygen_bond_angstrom": 2.174, "share_of_its_oxygens_on_Si": 0.25, "share_of_its_oxygens_on_Hf": 0.62}}, "Si_O_Si_bridges": 44, "oxygens_on_one_Si": 8, "O_O_bonds": 0}, "HSE06_on_that_structure": {"vacuum_step_hafnia_less_silica_eV": -1.25, "slab_gap_eV": 4.934}, "structure_from_the_learned_potentials": {"cell_angstrom": [10.5, 10.5, 29.0], "elements": "O O O O Si O O Si O O O Si O O Si O O Si O O O O O O O O O O Si O Si O Si O O Si O Si O O O O Si O Si O O Si O O Si Si Si O O Si O O O O O Si Si O Si Si O Si Si Si O O O O O O O O O O O Hf Hf O Hf Hf O O O O O O O O O O O O O Hf O Hf O Hf O O O Hf O O O O Hf O O O O O Hf O Hf O Hf Hf Hf Hf Hf Hf Hf Hf O O O Hf Hf O O Hf O O O Hf O Hf O Ba O Y Ba O O O Ba Y O O Ba Ba Ba O O", "tags": "10111101010011110011001101001001100010001001010101010111000000010100100111211111222121211122212122222212121112221111221211211111212212222222111211111111111111111", "positions_angstrom": [[1.275, 2.088, 9.458], [8.316, 8.392, 5.19], [9.52, 3.572, 16.949], [2.864, 3.279, 11.127], [1.576, 2.272, 11.027], [8.025, 3.165, 11.804], [6.318, 6.711, 5.012], [4.261, 3.463, 10.178], [1.421, 1.264, 5.266], [6.554, 0.47, 10.088], [6.534, 1.057, 5.691], [5.37, 5.598, 5.703], [4.285, 9.775, 10.05], [4.126, 4.772, 9.204], [9.334, 9.005, 12.954], [0.174, 2.907, 11.627], [9.181, 1.003, 5.332], [1.27, 0.757, 8.563], [7.986, 9.701, 12.181], [9.047, 1.041, 10.59], [0.269, 9.429, 5.466], [5.67, 9.144, 5.498], [9.796, 9.711, 14.293], [3.574, 7.346, 9.148], [2.613, 5.385, 7.307], [5.536, 3.765, 11.13], [7.86, 4.992, 7.868], [8.038, 2.604, 7.048], [4.212, 7.49, 13.428], [3.978, 0.631, 5.466], [2.709, 4.539, 5.922], [9.341, 5.94, 9.998], [3.812, 8.291, 10.491], [3.137, 3.019, 6.22], [5.168, 0.045, 7.764], [8.206, 8.943, 8.091], [1.135, 9.963, 9.488], [0.126, 0.5, 5.849], [1.202, 4.577, 5.33], [2.591, 0.856, 7.636], [4.172, 1.265, 15.513], [9.595, 8.329, 7.512], [6.825, 8.054, 5.773], [4.682, 7.571, 11.66], [2.78, 1.459, 6.135], [4.479, 1.979, 9.491], [8.992, 4.563, 5.528], [6.43, 3.055, 12.372], [10.44, 6.802, 5.538], [9.171, 7.402, 13.092], [10.389, 5.257, 6.011], [1.322, 9.808, 11.092], [3.793, 6.082, 8.147], [0.022, 9.203, 11.788], [9.27, 3.43, 9.412], [7.932, 10.344, 10.67], [3.939, 5.173, 5.035], [8.042, 10.459, 7.525], [7.034, 8.044, 7.402], [0.086, 0.824, 7.462], [4.993, 6.322, 7.104], [9.786, 8.22, 5.897], [7.77, 4.099, 6.518], [8.226, 9.053, 9.696], [9.235, 4.966, 8.737], [5.121, 0.478, 9.328], [6.305, 4.276, 5.86], [5.329, 0.082, 6.141], [9.204, 2.66, 10.806], [7.97, 1.132, 6.413], [10.423, 5.112, 7.645], [2.353, 8.546, 11.194], [5.464, 9.477, 17.553], [1.222, 2.195, 18.263], [5.67, 7.132, 23.934], [9.454, 7.102, 20.396], [4.163, 3.552, 20.359], [6.848, 3.524, 20.104], [1.186, 10.352, 16.88], [3.899, 1.805, 18.601], [8.433, 1.881, 22.172], [1.713, 8.878, 23.56], [4.299, 0.129, 22.461], [6.643, 2.08, 18.012], [9.547, 3.631, 22.461], [6.521, 5.577, 19.9], [5.711, 5.376, 21.978], [1.397, 3.5, 15.367], [6.885, 7.638, 19.628], [0.264, 5.783, 17.834], [8.112, 7.127, 23.986], [2.86, 0.129, 23.985], [3.184, 5.379, 22.173], [5.936, 1.568, 12.603], [0.42, 7.131, 23.932], [1.741, 4.154, 19.764], [5.67, 3.628, 23.936], [0.462, 8.877, 21.975], [2.861, 3.628, 23.988], [1.712, 5.378, 23.56], [8.112, 0.128, 23.985], [6.965, 8.878, 23.562], [4.486, 0.192, 20.452], [1.713, 1.876, 23.561], [1.833, 6.72, 19.95], [0.461, 5.379, 21.974], [1.722, 0.338, 20.006], [1.817, 8.728, 20.097], [3.293, 8.904, 18.813], [3.184, 1.88, 22.172], [8.435, 8.878, 22.171], [8.432, 5.38, 22.17], [8.596, 8.842, 19.663], [8.393, 8.946, 17.652], [7.219, 0.293, 15.461], [7.936, 5.278, 18.5], [8.111, 3.63, 23.988], [5.711, 1.871, 21.978], [5.236, 8.955, 19.624], [0.46, 1.87, 21.976], [2.453, 2.241, 19.926], [6.874, 10.348, 19.585], [6.963, 1.877, 23.562], [7.224, 0.165, 17.392], [1.027, 3.974, 17.182], [0.084, 5.527, 19.767], [0.201, 0.427, 18.553], [3.35, 5.41, 19.318], [4.298, 3.63, 22.465], [5.649, 1.887, 19.772], [2.861, 7.128, 23.986], [5.712, 8.876, 21.978], [0.247, 8.832, 18.894], [9.549, 0.13, 22.459], [6.964, 5.378, 23.563], [3.184, 8.879, 22.171], [0.42, 3.631, 23.93], [4.299, 7.131, 22.462], [5.671, 0.13, 23.934], [0.42, 0.129, 23.932], [9.606, 3.74, 20.132], [8.359, 3.29, 18.548], [4.461, 7.04, 20.378], [9.549, 7.129, 22.459], [5.491, 6.801, 14.167], [6.569, 6.989, 16.662], [4.134, 9.041, 13.866], [3.397, 0.211, 17.165], [9.81, 1.692, 15.064], [9.483, 0.022, 20.332], [5.242, 5.496, 18.458], [9.017, 1.198, 17.831], [7.074, 6.204, 12.038], [5.451, 0.238, 14.201], [2.865, 4.976, 17.443], [2.877, 6.583, 13.479], [0.752, 6.296, 11.876], [0.21, 8.066, 16.284], [3.909, 4.088, 14.994], [6.343, 4.072, 13.585], [1.796, 0.771, 11.673]]}, "structure_after_r2SCAN": {"cell_angstrom": [10.5, 10.5, 29.0], "elements": "O O O O Si O O Si O O O Si O O Si O O Si O O O O O O O O O O Si O Si O Si O O Si O Si O O O O Si O Si O O Si O O Si Si Si O O Si O O O O O Si Si O Si Si O Si Si Si O O O O O O O O O O O Hf Hf O Hf Hf O O O O O O O O O O O O O Hf O Hf O Hf O O O Hf O O O O Hf O O O O O Hf O Hf O Hf Hf Hf Hf Hf Hf Hf Hf O O O Hf Hf O O Hf O O O Hf O Hf O Ba O Y Ba O O O Ba Y O O Ba Ba Ba O O", "tags": "10111101010011110011001101001001100010001001010101010111000000010100100111211111222121211122212122222212121112221111221211211111212212222222111211111111111111111", "positions_angstrom": [[1.313, 2.098, 9.441], [8.316, 8.392, 5.19], [9.086, 4.801, 16.087], [2.924, 3.281, 11.095], [1.643, 2.264, 11.007], [8.092, 3.144, 11.734], [6.318, 6.711, 5.012], [4.306, 3.529, 10.141], [1.421, 1.264, 5.266], [6.56, 0.482, 10.01], [6.534, 1.057, 5.691], [5.37, 5.598, 5.703], [4.168, 9.926, 10.004], [4.073, 4.829, 9.198], [9.302, 9.194, 12.948], [0.207, 2.864, 11.591], [9.181, 1.003, 5.332], [1.27, 0.757, 8.563], [7.963, 9.77, 12.106], [9.087, 1.03, 10.492], [0.269, 9.429, 5.466], [5.67, 9.144, 5.498], [9.707, 10.101, 14.154], [3.612, 7.422, 9.063], [2.613, 5.385, 7.307], [5.636, 3.988, 10.941], [7.86, 4.992, 7.868], [8.038, 2.604, 7.048], [4.408, 7.831, 13.233], [3.978, 0.631, 5.466], [2.709, 4.539, 5.922], [9.222, 5.92, 10.01], [3.792, 8.394, 10.379], [3.137, 3.019, 6.22], [5.168, 0.045, 7.764], [8.206, 8.943, 8.091], [1.077, 9.964, 9.481], [0.126, 0.5, 5.849], [1.202, 4.577, 5.33], [2.591, 0.856, 7.636], [3.787, 2.202, 14.792], [9.595, 8.329, 7.512], [6.825, 8.054, 5.773], [4.782, 7.775, 11.504], [2.78, 1.459, 6.135], [4.538, 2.078, 9.407], [8.992, 4.563, 5.528], [6.447, 3.235, 12.199], [10.44, 6.802, 5.538], [9.044, 7.669, 13.325], [10.389, 5.257, 6.011], [1.314, 9.786, 11.076], [3.793, 6.082, 8.147], [0.05, 9.202, 11.858], [9.34, 3.414, 9.34], [7.928, 10.377, 10.602], [3.939, 5.173, 5.035], [8.042, 10.459, 7.525], [7.034, 8.044, 7.402], [0.086, 0.824, 7.462], [4.993, 6.322, 7.104], [9.786, 8.22, 5.897], [7.77, 4.099, 6.518], [8.213, 9.037, 9.691], [9.235, 4.966, 8.737], [5.11, 0.555, 9.298], [6.305, 4.276, 5.86], [5.329, 0.082, 6.141], [9.257, 2.645, 10.723], [7.97, 1.132, 6.413], [10.423, 5.112, 7.645], [2.344, 8.527, 11.133], [5.089, 10.868, 16.689], [0.849, 3.426, 17.372], [5.327, 8.354, 23.048], [9.113, 8.306, 19.531], [3.803, 4.78, 19.517], [6.508, 4.725, 19.26], [0.849, 11.582, 16.042], [3.532, 3.224, 17.724], [8.089, 3.102, 21.286], [1.369, 10.099, 22.674], [3.956, 1.351, 21.575], [6.255, 3.318, 17.15], [9.203, 4.852, 21.575], [6.154, 6.789, 19.012], [5.368, 6.597, 21.092], [0.917, 4.804, 14.396], [6.544, 8.839, 18.71], [-0.174, 6.999, 16.93], [7.769, 8.348, 23.1], [2.517, 1.35, 23.099], [2.84, 6.601, 21.287], [5.781, 1.806, 12.24], [0.076, 8.352, 23.046], [1.366, 5.389, 18.978], [5.327, 4.85, 23.05], [0.119, 10.098, 21.089], [2.517, 4.85, 23.102], [1.369, 6.6, 22.674], [7.768, 1.35, 23.098], [6.621, 10.099, 22.676], [4.099, 1.384, 19.509], [1.369, 3.098, 22.674], [1.453, 7.932, 19.029], [0.117, 6.601, 21.088], [1.43, 1.554, 19.044], [1.536, 9.935, 19.276], [2.902, 10.016, 17.825], [2.84, 3.102, 21.286], [8.091, 10.1, 21.285], [8.089, 6.601, 21.284], [8.25, 10.058, 18.894], [8.166, 10.29, 16.95], [7.073, 1.346, 14.74], [7.722, 6.478, 17.797], [7.768, 4.852, 23.102], [5.367, 3.092, 21.092], [4.915, 10.141, 18.655], [0.117, 3.091, 21.09], [2.042, 3.512, 19.084], [6.534, 11.537, 18.789], [6.62, 3.098, 22.676], [6.923, 1.375, 16.657], [0.573, 5.167, 16.227], [-0.305, 6.73, 18.883], [-0.16, 1.572, 17.693], [3.002, 6.612, 18.482], [3.954, 4.851, 21.578], [5.26, 3.151, 18.914], [2.517, 8.35, 23.1], [5.368, 10.098, 21.092], [-0.014, 10.016, 18.089], [9.206, 1.351, 21.573], [6.62, 6.6, 22.676], [2.84, 10.1, 21.285], [0.077, 4.852, 23.044], [3.955, 8.352, 21.576], [5.327, 1.351, 23.048], [0.076, 1.35, 23.046], [9.293, 4.9, 19.3], [8.041, 4.426, 17.755], [4.096, 8.273, 19.466], [9.206, 8.351, 21.573], [5.76, 7.232, 13.896], [7.72, 7.877, 15.625], [4.116, 9.378, 13.638], [2.976, 1.488, 16.566], [9.509, 2.29, 14.377], [9.171, 1.253, 19.484], [4.892, 6.532, 17.592], [8.676, 2.484, 17.065], [7.217, 6.424, 11.731], [5.1, 0.776, 13.935], [2.365, 6.242, 16.663], [3.134, 6.866, 13.451], [0.982, 6.149, 12.282], [1.215, 8.952, 15.724], [4.383, 4.889, 15.118], [6.455, 4.278, 13.391], [1.848, 0.752, 11.627]]}, "run_times": ["melt and quench of 2 cells with the learned potential PET-MAD, 64 runs (161 atoms): 1,936 to 6,638 s each on 4 vCPUs (AMD EPYC, Intel Xeon).", "r²SCAN relaxation, 128 runs (161 atoms): 107 to 960 s each on 16 vCPUs (AMD EPYC, Intel Xeon).", "HSE06 single point, 4 runs (161 atoms): 423 to 945 s each on 16 vCPUs (AMD EPYC, Intel Xeon)."]}